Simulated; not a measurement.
{"formula": "Pt5InP", "space_group": "P4/mmm", "property": "Bader charges", "method": {"name": "r²SCAN, with Bader's analysis of the density", "program": "our DFT code", "known_error": "In our tests on over 100 crystals, our DFT code's and VASP's mean charges of an element differed by 0.01 e in the median, and by about 0.3 e at most, in perchlorates, where our DFT code's match a calculation with all the electrons."}, "notes": ["Sites are numbered by element in the order of the structure's list, and are given only where an element's atoms differ by 0.05 e or more.", "A Bader charge is not an oxidation state: in a salt it's usually smaller, and in an alloy it also counts how the atoms share the space.", "Our own script averages the atoms' charges, and gives any maximum of the density on a bond between two like atoms of a non-metal or metalloid to those atoms.", "Electrons between the atoms, as in an electride, count as an atom's unless the density has a maximum there.", "The values leave out spin–orbit coupling."], "structure": {"cell": {"a": 3.963, "c": 7.025}, "sites": [["Pt", "1a", 0, 0, 0], ["Pt", "4i", 0, 0.5, 0.2976], ["In", "1c", 0.5, 0.5, 0], ["P", "1b", 0, 0, 0.5]], "relaxed_in": "r²SCAN", "starting_structure": "a calculated one from the Materials Project"}, "values": {"mean_charges_e": {"Pt": -0.3, "In": 1.17, "P": 0.33}, "charges_of_unlike_sites_e": {"Pt1": -0.48, "Pt2": -0.25}, "mean_basin_volumes_Å3": {"Pt": 17.3, "In": 12.8, "P": 10.8}}, "ground_state": {"method": "r²SCAN", "program": "our DFT code", "energy_above_hull_meV_per_atom": 0, "magnetic_order": "none"}, "run_times": {"this_property": ["Our DFT code, r²SCAN single point with Bader charges (7 atoms, 810 k-points): 9 s on 4 vCPUs (AMD EPYC)."]}}